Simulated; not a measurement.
{"formula": "SrMoON2", "space_group": "Pmc2_1", "property": "band gap", "method": {"name": "HSE06, without phonons or spin–orbit coupling, but for the values that name the coupling", "program": "dft", "known_error": "In our tests on 150 semiconductors to which it gave 1 to 4 eV, HSE06 missed the measured gap by 0.3 eV on average, and was up to about 1 eV too narrow in ionic ones."}, "notes": ["HSE06's band edges were sought on its k-mesh, at points where the ground state's bands lie at or near their edges, and where its own levels pointed to a narrower gap. So a place that symmetry doesn't fix is usually taken from those bands, and is only rough.", "Coordinates of k are in the reciprocal axes of the conventional cell."], "structure": {"cell": {"a": 3.722, "b": 6.117, "c": 5.998}, "sites": [["Sr", "2a", 0, 0.1788, 0], ["Mo", "2b", 0.5, 0.3084, 0.5], ["O", "2b", 0.5, 0.0732, 0.7069], ["N", "2a", 0, 0.2495, 0.4242], ["N", "2b", 0.5, 0.4573, 0.1677]], "relaxed_in": "r²SCAN", "starting_structure": "a calculated one from the Open Quantum Materials Database"}, "values": {"band_gap_eV": 1.41, "gap_type": "indirect", "valence_top_at": "near k = (0.5, 0.5, 0.45)", "conduction_bottom_at": "Γ", "least_direct_gap_eV": 1.77, "least_direct_gap_at": "Γ", "band_gap_with_spin_orbit_eV": 1.41}, "ground_state": {"method": "r²SCAN", "program": "dft", "energy_above_hull_meV_per_atom": 29, "band_gap_eV": 0.83, "magnetic_order": "none"}, "notes_on_the_results": {"notes": ["Spin–orbit coupling doesn't change the gap in r²SCAN on this structure, and so is taken not to change HSE06's."]}, "run_times": {"this_property": ["HSE06 single point with band energies (10 atoms, 128 k-points, bands at 3 k-points): 42 s on 16 vCPUs (Intel Xeon).", "r²SCAN+SOC single point with band energies (10 atoms, 120 k-points, with a search for the band edges over many further k-points): 16 s on 16 vCPUs (AMD EPYC).", "Together these used 15 vCPU-minutes.", "Of these, the runs added for a study of the band edges with spin–orbit coupling (methods run: r²SCAN+SOC) used 4.3 vCPU-minutes.", "A calculation may also rest on runs that weren't added for it."]}}